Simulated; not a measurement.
{"material": "P6₃/mmc Hf(0001) on Pm-3m NbRh₃(111)", "family": "joints between two conductors", "design": {"substrate": "NbRh3", "film": "Hf", "fit": 1}, "method": "One abrupt interface between two stoichiometric slabs in vacuum, at 0 K, with the film strained to the substrate. Each crystal was relaxed beforehand in r²SCAN+rVV10 in VASP. The learned potential PET-MAD ranked its faces and endings, and with D3 chose the arrangement, and but for a ferromagnet set the film's thinning and inner displacements and each slab's far face, which DFT holds as they are. r²SCAN+rVV10 in our DFT code (PAW, 480 eV, dipole correction) relaxed up to 6 Å on each side of the interface, and the same atoms of each slab alone, for up to three pairs of endings. The values are those of the pair with the highest work of separation less what its two cuts cost in the potential.", "check_against_measurements": {"summary": "The works were compared with published values for 30 pairs. The 6 pairs of solid elements, whose values rest on estimated surface energies, were 0.27 J/m² off (root mean square), but the 24 of a metal on a carbide, nitride or boride, mostly measured as liquid drops and then raised by 28% (the median by which the solid metals' calculated surface energies exceed their liquids' measured surface tensions), were 1.3 J/m² too high on average, and their differences hardly beat predicting none (1.15 against 1.26 J/m²). The work functions of 41 faces, nearly all of elements, were 0.31 eV off, and 0.11 eV too low on average. Works between other compounds, and the distance, are unchecked. About a fifth of the library was added after this comparison: most of its magnets, ordered alloys and semimetals, every crystal of over 24 atoms, and those with Pr, Nd or a noble gas.", "properties": {"work of separation": {"bar": "missed, with an error in a change of 1.18 J/m², against a bar of 0.45 and 1.44 for predicting no change", "least_change_taken_as_resolved": "1.45 J/m²"}, "contact potential": {"bar": "missed, with an error in a change of 0.41 eV, against a bar of 0.30 and 0.82 for predicting no change", "least_change_taken_as_resolved": "0.45 eV"}}}, "warnings": ["Nothing tests whether the two crystals would react, or whether this interface could be grown. Other faces, endings or oxygen contents can give very different values."], "substrate": {"formula": "NbRh3", "space_group": "Pm-3m", "lattice_lengths_A": [3.86, 3.86, 3.86], "face": "(111)", "cells_in_the_ending": 1, "outer_planes_before_relaxing": "NbRh₃, NbRh₃ at 2.2 Å", "bare_work_function_eV": 5.07}, "film": {"formula": "Hf", "space_group": "P6_3/mmc", "lattice_lengths_A": [3.183, 3.183, 5.022], "face": "(0001)", "cells_in_the_ending": 1, "outer_planes_before_relaxing": "Hf, Hf at 2.5 Å", "bare_work_function_eV": 4.66}, "fit": "3 cells of Hf(0001) on 1 of NbRh₃(111), with [01-10] along [10-1], in 25.8 Å² and 39 atoms; the film is strained by −1.0% and −1.0% in the plane and +0.4% along its normal", "values": {"work_of_separation_J_per_m2": 5.19, "shortest_distance_across_A": 2.55, "contact_potential_eV": -0.4}, "standard_errors": {}, "definitions": {"work_of_separation_J_per_m2": "The energy to part the interface into two relaxed slabs, with the film still strained.", "shortest_distance_across_A": "The shortest distance between an atom of the substrate and one of the film.", "contact_potential_eV": "The film's work function less the substrate's, on the bare faces that join."}, "search": ["the learned potential PET-MAD, with D3's dispersion, relaxed 32 placings, and has a work of separation of 5.32 J/m² for this one", "NbRh₃ ends, before relaxing and in one cell of its face, in NbRh₃, NbRh₃ at 2.2 Å", "Hf ends, before relaxing and in one cell of its face, in Hf, Hf at 2.5 Å"], "other_endings": [], "bonding": "shortest distance across 2.55 Å (Hf–Rh, the film's atom first); contacts within 1.17 times their covalent radii and 0.7 Å of both atoms' shortest: Hf–Rh 11.6 per nm² at 2.55 Å, Hf–Nb 11.6 per nm² at 3.16 Å", "structure": {"cell_A": [[5.458, 0.0, 0.0], [-2.729, 4.727, 0.0], [0.0, 0.0, 38.4]], "symbols": "Nb Rh Rh Rh Nb Rh Rh Rh Nb Rh Rh Rh Nb Rh Rh Rh Nb Rh Rh Rh Nb Rh Rh Rh Hf Hf Hf Hf Hf Hf Hf Hf Hf Hf Hf Hf Hf Hf Hf", "substrate_atoms": 24, "positions_from_the_learned_potential_A": [[2.73, 1.58, 7.54], [-1.35, 3.93, 7.44], [0.0, 1.6, 7.44], [1.34, 3.93, 7.44], [-0.01, 3.15, 9.54], [4.09, 0.79, 9.65], [2.73, 3.16, 9.65], [1.36, 0.79, 9.65], [0.0, 0.0, 11.87], [1.36, 2.36, 11.87], [2.73, -0.0, 11.87], [-1.36, 2.36, 11.87], [2.72, 1.58, 14.02], [-1.37, 3.93, 14.08], [0.01, 1.58, 14.08], [1.36, 3.95, 14.08], [0.0, 3.15, 16.39], [4.1, 0.83, 16.28], [2.69, 3.13, 16.28], [1.41, 0.75, 16.28], [2.73, 4.72, 18.35], [1.3, 2.22, 18.6], [2.88, 0.01, 18.6], [4.01, 2.49, 18.61], [4.54, 1.56, 30.96], [2.72, 4.71, 28.52], [4.55, 1.57, 25.96], [2.73, 4.71, 23.44], [-0.89, 1.54, 20.91], [1.81, 3.14, 30.96], [2.72, 1.56, 28.52], [1.82, 3.14, 25.96], [2.72, 1.56, 23.42], [1.82, 3.18, 20.91], [-0.92, 4.71, 30.96], [-0.0, 3.14, 28.52], [-0.91, 4.72, 25.96], [-0.0, 3.14, 23.43], [-0.95, 4.71, 20.91]], "relaxed_positions_A": [[2.73, 1.58, 7.54], [-1.35, 3.93, 7.44], [0.0, 1.6, 7.44], [1.34, 3.93, 7.44], [-0.01, 3.15, 9.54], [4.09, 0.79, 9.65], [2.73, 3.16, 9.65], [1.36, 0.79, 9.65], [0.0, 0.0, 11.87], [1.36, 2.36, 11.87], [2.73, 0.0, 11.87], [-1.36, 2.36, 11.87], [2.73, 1.57, 14.03], [-1.37, 3.93, 14.08], [0.0, 1.58, 14.08], [1.36, 3.94, 14.08], [0.0, 3.15, 16.44], [4.09, 0.83, 16.29], [2.69, 3.13, 16.28], [1.4, 0.77, 16.28], [2.74, 4.72, 18.35], [1.31, 2.24, 18.63], [2.87, 0.01, 18.63], [4.01, 2.47, 18.63], [4.55, 1.56, 30.97], [2.73, 4.71, 28.54], [4.55, 1.57, 25.97], [2.73, 4.72, 23.48], [-0.88, 1.56, 20.95], [1.82, 3.14, 30.97], [2.73, 1.56, 28.54], [1.82, 3.14, 25.97], [2.73, 1.57, 23.42], [1.82, 3.17, 20.95], [-0.91, 4.71, 30.97], [-0.0, 3.14, 28.54], [-0.91, 4.72, 25.97], [0.0, 3.14, 23.43], [-0.92, 4.7, 20.95]], "largest_force_eV_per_A": 0.024}, "run_times": ["structure search with the learned potential PET-MAD and D3 (39 atoms): 81 s on 16 vCPUs (AMD EPYC).", "r²SCAN+rVV10 relaxation of a slab in our DFT code, 3 runs (15 to 39 atoms): 22 to 115 s each on 16 vCPUs (AMD EPYC, Intel Xeon).", "r²SCAN+rVV10 single point of a slab in our DFT code, 3 runs (15 to 39 atoms): 13 to 141 s each on 16 vCPUs (AMD EPYC, Intel Xeon)."]}